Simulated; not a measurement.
{"formula": "Ag2S2O7", "space_group": "P-1", "property": "dielectric response", "method": {"name": "r²SCAN perturbation theory, at 0 K", "program": "dft", "known_error": "In our tests against measurements, in r²SCAN, electronic permittivities under 5, in transition metals' compounds, were typically 10% off (4 crystals), and static ones under 20 were 4% off (85, mostly measured at room temperature)."}, "notes": ["The indices and the reflectance, at normal incidence, hold well below the gap and above the vibrations, and the polarisability is by Clausius and Mossotti's relation. A single permittivity is a mean over directions, and the single index and the reflectance follow from the mean electronic permittivity. The principal indices are listed lowest first, and the birefringence is their spread.", "Tensors have x along a and y in the plane of a and b, and a Born tensor is that of the atom at its site's listed position, with a row for each direction of the field. An element's sites are numbered in the structure's order.", "The listed frequencies are harmonic, at Γ and transverse, with each degenerate set given once. Stability away from Γ wasn't calculated.", "The remaining notes are on the crystal's structure and ground state.", "r²SCAN puts Cu's and Ag's filled d levels too high, so such a compound's gap is typically 0.8 to 1.5 eV too narrow, and can close."], "values": {"static_permittivity": 8.47, "electronic_permittivity": 3.03, "ionic_permittivity": 5.44, "refractive_index": 1.74, "principal_refractive_indices": [1.721, 1.74, 1.761], "birefringence": 0.04, "reflectance_below_the_gap": 0.073, "electronic_polarisability_Å3_per_formula_unit": 13.7, "static_permittivity_tensor": [[8.83, 0.08, -1.27], [0.08, 7.99, -0.21], [-1.27, -0.21, 8.58]], "electronic_permittivity_tensor": [[3.05, -0.04, -0.02], [-0.04, 3.08, 0.01], [-0.02, 0.01, 2.97]], "born_charges_e": [{"site": "Ag1", "mean": 1.48, "tensor": [[1.53, 0.04, 0.13], [-0.04, 1.55, -0.02], [0.14, 0.01, 1.37]]}, {"site": "Ag2", "mean": 1.44, "tensor": [[1.36, 0.09, 0.06], [0.15, 1.48, 0], [0.03, -0.1, 1.49]]}, {"site": "S1", "mean": 3.69, "tensor": [[3.63, -0.25, -0.6], [0.09, 3.84, 0.09], [0.31, -0.38, 3.6]]}, {"site": "S2", "mean": 3.69, "tensor": [[3.72, 0.06, 0.22], [-0.21, 3.82, -0.32], [-0.57, 0.45, 3.52]]}, {"site": "O1", "mean": -1.39, "tensor": [[-1.09, 0, 0.32], [0.05, -0.93, -0.15], [0.28, -0.16, -2.15]]}, {"site": "O2", "mean": -1.4, "tensor": [[-1.91, 0.41, -0.53], [0.42, -1.03, 0.21], [-0.54, 0.21, -1.27]]}, {"site": "O3", "mean": -1.5, "tensor": [[-1.14, -0.33, 0.38], [-0.26, -1.59, 0.53], [0.14, 0.64, -1.78]]}, {"site": "O4", "mean": -1.41, "tensor": [[-1.49, -0.55, -0.62], [-0.32, -1.41, -0.2], [-0.35, -0.32, -1.33]]}, {"site": "O5", "mean": -1.43, "tensor": [[-1.36, -0.45, -0.05], [-0.65, -1.88, -0.25], [-0.21, -0.18, -1.06]]}, {"site": "O6", "mean": -1.41, "tensor": [[-1.07, -0.13, 0.13], [-0.29, -2.04, 0.6], [0.28, 0.35, -1.12]]}, {"site": "O7", "mean": -1.76, "tensor": [[-2.19, 1.12, 0.57], [1.07, -1.8, -0.49], [0.48, -0.51, -1.27]]}], "infrared_active_frequencies_cm-1": [39, 54, 57, 74, 85, 97, 108, 125, 131, 156, 173, 212, 324, 331, 338, 444, 499, 522, 531, 540, 566, 627, 701, 741, 1014, 1068, 1182, 1219, 1253, 1261], "permittivity_that_each_adds": [0.06, 0.87, 0.37, 0.94, 0.47, 0.61, 0.2, 0.15, 0.51, 0.19, 0.02, 0.0, 0.01, 0.0, 0.02, 0.01, 0.03, 0.4, 0.03, 0.01, 0.05, 0.01, 0.08, 0.12, 0.02, 0.01, 0.11, 0.07, 0.04, 0.06], "other_optical_frequencies_cm-1": [34, 45, 47, 55, 62, 69, 76, 92, 124, 128, 130, 144, 160, 178, 208, 319, 329, 339, 433, 490, 530, 538, 547, 576, 630, 709, 744, 1012, 1079, 1181, 1216, 1243, 1257], "highest_polar_longitudinal_frequency_cm-1": 1319}, "structure": {"cell": {"a": 6.783, "b": 6.818, "c": 6.924, "alpha": 87.13, "beta": 63.37, "gamma": 85.08}, "sites": [["Ag", "2i", 0.2022, 0.3806, 0.2889], ["Ag", "2i", 0.205, 0.8697, 0.9328], ["S", "2i", 0.2895, 0.3759, 0.777], ["S", "2i", 0.3012, 0.8766, 0.3793], ["O", "2i", 0.1431, 0.9025, 0.6031], ["O", "2i", 0.1612, 0.4405, 0.663], ["O", "2i", 0.1804, 0.2393, 0.9578], ["O", "2i", 0.2374, 0.7498, 0.2573], ["O", "2i", 0.3836, 0.5313, 0.8376], ["O", "2i", 0.3941, 0.0557, 0.2632], ["O", "2i", 0.4931, 0.2481, 0.5909]], "relaxed_in": "r²SCAN", "starting_structure": "a calculated one from the Materials Project"}, "ground_state": {"method": "r²SCAN", "program": "dft", "energy_above_hull_meV_per_atom": 0, "magnetic_order": "none"}, "notes_on_the_results": {"notes": ["Of the 5.44 that the ions add to the mean permittivity, 0.94 comes from the vibration at 74 cm⁻¹ (kinetic energy 60% O, 29% Ag and 11% S), 0.87 from that at 54 cm⁻¹ (76% Ag and 19% O) and 0.61 from that at 97 cm⁻¹ (59% Ag and 32% O). The polar vibrations' mean frequency, weighted by what each adds and taken over inverse squares, is 83 cm⁻¹.", "The lowest optical vibration's kinetic energy is 79% Ag and 17% O, and the highest one's 55% O and 45% S.", "The structure's symmetry forbids piezoelectricity."]}, "run_times": {"this_property": ["r²SCAN DFPT Γ-point phonons, permittivity and Born charges with their ground state (22 atoms, 36 k-points, further k-points of its own for the field's response): 76 s on 16 vCPUs (AMD EPYC)."]}}